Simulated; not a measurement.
{"formula": "CsInNbCl6", "space_group": "C2/c", "property": "a calculation that gave no result", "of": {"calculation": "magnetocrystalline anisotropy", "settings": {"functional": "r2SCAN", "self-consistent": false}}, "method": {"name": "magnetocrystalline anisotropy, for the crystal as relaxed in r²SCAN+rVV10", "program": "dft"}, "notes": ["The remaining notes are on the crystal's structure and ground state.", "Without a U, the gap in r²SCAN+rVV10 of a compound with moments on an open d shell can be several times too narrow.", "r²SCAN+rVV10 can choose the wrong magnetic order, or give one to a crystal that really has none."], "caution": "The crystal's structure or ground state is in some doubt; see the notes after the results.", "structure": {"cell": {"a": 8.4, "b": 10.642, "c": 12.867, "beta": 95.97}, "sites": [["Cs", "4a", 0, 0, 0], ["In", "4e", 0, 0.2708, 0.25], ["Nb", "4e", 0, 0.6561, 0.25], ["Cl", "8f", 0.1486, 0.4882, 0.3464], ["Cl", "8f", 0.1717, 0.3358, 0.6133], ["Cl", "8f", 0.1814, 0.1924, 0.8435]], "relaxed_in": "r²SCAN+rVV10", "starting_structure": "a calculated one from the Alexandria database"}, "ground_state": {"method": "r²SCAN+rVV10", "program": "dft", "energy_above_hull_meV_per_atom": 119, "magnetic_order": "ferromagnetic", "kind_of_order_is_decided_in_this_method": false}, "notes_on_the_results": {"notes": ["The anisotropy is not settled, since second variation couldn't be solved, and self-consistent runs alone aren't made for an order of so low a symmetry. The finest k-mesh has 30 points, with a smearing of 0.05 eV.", "The remaining notes are on the crystal's structure and ground state.", "The crystal's relaxation moved far from the starting structure.", "The crystal's relaxation began in space group P-31c with 18 atoms in the primitive cell, and didn't keep that symmetry.", "The magnetic order is undecided, since the lowest states are too close to rank with confidence."]}, "run_times": {"this_calculation": ["r²SCAN single point with force-theorem magnetic anisotropy, stopped by an error (18 atoms, 30 k-points, spin-polarised): 1.7 min on 16 vCPUs (Intel Xeon).", "r²SCAN single point (18 atoms, 30 k-points, spin-polarised): 27 s on 16 vCPUs (Intel Xeon).", "pymatgen, Ewald sums of magnetic dipoles: 1 s on 4 vCPUs (AMD EPYC).", "Together these used 34 vCPU-minutes."]}}